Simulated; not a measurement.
{"formula": "MnFeAl2", "space_group": "Pmmm", "property": "surface energy and work function", "of": {"face": "(1 1 0)", "termination": "MnFeAl2, with MnFeAl2 at 2.15 Å beneath it as cut"}, "method": {"name": "r²SCAN on a slab", "program": "dft", "known_error": "In our r²SCAN tests on four faces of Fe and Ni, work functions were 0.25 to 1.0 eV too low, and Fe's mean surface energy matched measurement; other magnets' are untested."}, "notes": ["The slab was started in the crystal's magnetic order, and no other was tried at the face.", "The surface stress is rough: in our test on one face of a metal, it went from 0.8 to 1.9 N/m with the mesh and the thickness.", "The moments are sizes, for each element's outermost atoms, however deep those lie. Each is within a sphere whose radius is about 0.4 of its atom's shortest bond, so a change in that bond at the face changes the value by that alone.", "The slab is bare and stoichiometric. A learned potential (PET-OMat) chose its cut and starting positions, from which r²SCAN relaxed it. A reconstruction may have been missed, and no other thickness was tried.", "The remaining notes are on the crystal's structure and ground state.", "r²SCAN puts the magnetic metals Cr, Fe and Co too low in energy beside many of their compounds, so one that has been made can seem unstable, most of all where that element is among its competing phases.", "r²SCAN can give a metal moments that are too large, or that the real one lacks, and can choose the wrong order."], "caution": "The crystal's structure or ground state is in some doubt; see the notes after the results.", "values": {"surface_energy_J_per_m2": 1.84, "work_function_eV": 4.42, "tensile_surface_stress_averaged_over_directions_N_per_m": 1.0, "outer_atoms_move_out_from_slab_middle_A": {"Mn": 0.05, "Fe": -0.1, "Al": 0.11}, "moment_within_spheres_of_topmost_atoms_μB": {"Mn": 3.72, "Fe": 2.47}, "their_moment_within_spheres_in_the_crystal_μB": {"Mn": 3.29, "Fe": 2.18}}, "structure": {"cell": {"a": 2.785, "b": 3.403, "c": 5.592}, "sites": [["Mn", "1a", 0, 0, 0], ["Fe", "1c", 0, 0, 0.5], ["Al", "2t", 0.5, 0.5, 0.2605]], "relaxed_in": "r²SCAN", "starting_structure": "a calculated one from the Alexandria database", "slab": {"atoms": 40, "thickness_A": 10.8, "surface_cell": {"a": 5.59, "b": 8.79, "gamma": 90.0}}}, "ground_state": {"method": "r²SCAN", "program": "dft", "energy_above_hull_meV_per_atom": 29, "magnetic_order": "antiferromagnetic"}, "notes_on_the_results": {"notes": ["The cut breaks 16.3 Fe–Al (2.57 Å), 16.3 Mn–Al (2.64 Å), 8.1 Al–Al (2.79 Å), 4.1 Fe–Fe (2.79 Å) and 4.1 Mn–Mn (2.79 Å) bonds per nm², for the two new faces together.", "The remaining notes are on the crystal's structure and ground state.", "The crystal's relaxation began in space group P4/mmm with 4 atoms in the primitive cell, and didn't keep that symmetry.", "The crystal lies 29 meV per atom above another structure of this formula, one from our own calculations in space group I4/mmm.", "Against the structure on which the magnetic orders were first compared, the lowest one's relaxation strains the crystal by up to 11.0%."]}, "run_times": {"this_property": ["The learned potential PET-OMat, first guess at the structure, which DFT may not use (8 atoms): 11 s on 4 vCPUs (AMD EPYC).", "The learned potential PET-OMat, screening and relaxations of candidate slabs, 3 runs (at most 96 atoms): from 25 s (1 face) to 1.7 min (12 faces) on 16 vCPUs (AMD EPYC), summing to 2.8 min.", "r²SCAN relaxation in a fixed cell, 5 runs (spin-polarised, cell with vacuum): from 20 s (16 atoms, 77 k-points, 4 steps) to 59 s (32 atoms, 49 k-points, 7 steps) on 16 vCPUs (AMD EPYC), summing to 3.4 min.", "r²SCAN single point, 9 runs (spin-polarised): from 15 s (8 atoms, 2,000 k-points) to 59 s (32 atoms, 100 k-points, cell with vacuum) on 16 vCPUs (AMD EPYC), summing to 5.2 min.", "Together these used 3.1 vCPU-hours.", "These runs were for 5 cuts of its faces together."]}}